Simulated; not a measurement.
{"formula": "SrCu9Al4", "space_group": "I4/mcm", "property": "electric field gradients and quadrupole couplings", "method": {"name": "r²SCAN", "program": "dft", "known_error": "In our tests on 74 crystals, 83 quadrupole couplings of various elements lay typically 10% from the measured ones, and within 25% four times in five, though small ones can be far off."}, "notes": ["The gradients are for atoms at rest. Vzz is the tensor's principal value of largest size. A coupling is the size of eQVzz/h, for the isotope's tabulated quadrupole moment Q (Stone, IAEA, INDC(NDS)-0833, 2021). A site's number counts its element's sites in the structure's order."], "caution": "Some of these results are doubtful; see the notes after them.", "structure": {"cell": {"a": 8.305, "c": 11.7}, "sites": [["Sr", "4a", 0, 0, 0.25], ["Cu", "4d", 0, 0.5, 0], ["Cu", "16k", 0.0603, 0.2054, 0], ["Cu", "16l", 0.1138, 0.6138, 0.3217], ["Al", "16l", 0.1814, 0.6814, 0.1195]], "relaxed_in": "r²SCAN", "starting_structure": "a calculated one from the Alexandria database"}, "values": {"sites": {"Sr": {"Vzz_1e21_V_per_m2": -0.31, "asymmetry": 0.0, "isotope": "87Sr", "quadrupole_coupling_size_MHz": 2.29, "highest_NQR_line_MHz": 0.382}, "Cu1": {"Vzz_1e21_V_per_m2": 2.03, "asymmetry": 0.66, "Vzz_axis": "at right angles to c", "isotope": "63Cu", "quadrupole_coupling_size_MHz": 10.8, "highest_NQR_line_MHz": 5.78}, "Cu2": {"Vzz_1e21_V_per_m2": -1.24, "asymmetry": 0.87, "Vzz_axis": "at right angles to c (towards a neighbouring Cu)", "isotope": "63Cu", "quadrupole_coupling_size_MHz": 6.6, "highest_NQR_line_MHz": 3.7}, "Cu3": {"Vzz_1e21_V_per_m2": -1.88, "asymmetry": 0.19, "Vzz_axis": "at 60° to its shortest bond (to Cu)", "isotope": "63Cu", "quadrupole_coupling_size_MHz": 10.0, "highest_NQR_line_MHz": 5.03}, "Al": {"Vzz_1e21_V_per_m2": -1.43, "asymmetry": 0.03, "isotope": "27Al", "quadrupole_coupling_size_MHz": 5.09, "highest_NQR_line_MHz": 1.53}}}, "ground_state": {"method": "r²SCAN", "program": "dft", "energy_above_hull_meV_per_atom": 0, "magnetic_order": "none"}, "notes_on_the_results": {"notes": ["At Cu1, a coarser mesh of k-points changes the gradient by 7%.", "At Cu3, a coarser mesh of k-points changes the gradient by 8%.", "By Löwdin's projections, Cu1's d orbitals hold 9.76 electrons, and dxy + dx²−y² − (dxz + dyz)/2 − dz² is +0.03, with z along the axis of Vzz; Cu2's d orbitals hold 9.74 electrons, and dxy + dx²−y² − (dxz + dyz)/2 − dz² is −0.02, with z along the axis of Vzz; Cu3's d orbitals hold 9.74 electrons, and dxy + dx²−y² − (dxz + dyz)/2 − dz² is +0.01, with z along the axis of Vzz. These counts move charge from anions to cations, so they compare only between sites with like neighbours, and to about 0.03 electron. A positive imbalance makes Vzz more positive, but uneven p orbitals, which aren't counted, often outweigh it.", "At Sr and Al, a coarser mesh of k-points may change the gradient by up to a quarter, or by 0.04 × 10²¹ V/m² where it is small.", "Where the asymmetry is near 1, Vzz's sign and axis say little."]}, "run_times": {"this_property": ["r²SCAN single point with electric field gradients (28 atoms, 7×7×7 k-mesh): 29 s on 16 vCPUs (Intel Xeon).", "r²SCAN single point with electric field gradients (28 atoms, 5×5×5 k-mesh): 63 s on 4 vCPUs (Intel Xeon).", "r²SCAN single point (28 atoms, 6×6×6 k-mesh): 42 s on 16 vCPUs (Intel Xeon).", "Together these used 23 vCPU-minutes."]}}